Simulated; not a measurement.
{"formula": "Cr5Ga", "space_group": "Cmmm", "property": "relaxed structure and formation energy", "method": {"name": "r²SCAN", "program": "dft", "known_error": "On magnetic metals in our tests, it missed measured formation enthalpies by 0.08 eV per atom and volumes by 2% on average. Its competing phases and elements may have used any of our builds. Put on one zero, their energies agreed within 0.13 meV per atom in nine of ten, but about one magnetic run in fifty ended in another state."}, "notes": ["A learned potential took the relaxation's first steps, and DFT finished it. No distortion of lower symmetry was looked for, except any that an order of spins or orbitals brings, so the crystal may be unstable against one.", "In our tests the cohesive energies of 22 transition metals missed by 0.4 eV per atom on average, and a compound carries its elements' errors in proportion.", "The states at the Fermi level are averaged over about 0.1 eV.", "A label such as Cr1 counts that element's sites, in the structure's order.", "Our list of phases has no other structure of this formula, so none was compared.", "r²SCAN puts the magnetic metals Cr, Fe and Co too low in energy beside many of their compounds, so one that has been made can seem unstable, most of all where that element is among its competing phases. In our tests, the formation energies of CoSb, Co₂P, Zr₂Co, HfCo₂, FeGe, FeSi and Cr₃Si lay about 0.1 to 0.2 eV per atom above measured ones, but those of Pt's alloys with Cr or Fe (CrPt₃, FePt, FePt₃ and Fe₃Pt) lay about as far below.", "r²SCAN can give a metal moments that are too large, or that the real one lacks, and can choose the wrong order.", "r²SCAN's large moments on Cr made several metals' volumes over 5% too large in our tests."], "structure": {"cell": {"a": 4.219, "b": 12.648, "c": 2.997}, "sites": [["Cr", "2a", 0, 0, 0], ["Cr", "4i", 0, 0.3301, 0], ["Cr", "4j", 0, 0.1653, 0.5], ["Ga", "2c", 0.5, 0, 0.5]], "relaxed_in": "r²SCAN", "before_relaxation": {"source": "a calculated one from the Alexandria database", "space_group": "Cmmm", "cell": {"a": 4.133, "b": 12.339, "c": 2.949}, "sites": [["Cr", "2a", 0, 0, 0], ["Cr", "4i", 0, 0.3268, 0], ["Cr", "4j", 0, 0.1645, 0.5], ["Ga", "2c", 0.5, 0, 0.5]]}}, "values": {"formation_energy_eV_per_atom": -0.034, "energy_above_hull_meV_per_atom": 18, "cohesive_energy_eV_per_atom": 3.41, "band_gap_eV": 0.0, "states_at_fermi_level_per_eV_per_atom": 0.04, "unenhanced_sommerfeld_coefficient_mJ_per_K2_per_mol_of_atoms": 0.09, "density_g_per_cm3": 6.84, "volume_Å3_per_atom": 13.33, "magnetic_order": "ferrimagnetic", "kind_of_order_is_decided_in_this_method": true, "net_moment_μB_per_formula_unit": 2.98, "dimensions_of_bonding": 3, "is_polar": false, "nearest_neighbours_Å": {"Cr–Cr": 2.57, "Cr–Ga": 2.59}, "neighbours": {"Cr1": "10 Cr (4 at 2.57, 2 at 3.00 and 4 at 3.01 Å) and 4 Ga at 2.59 Å", "Cr2": "12 Cr (6 at 2.57 to 2.59 and 6 at 2.92 to 3.01 Å) and 2 Ga at 2.62 Å", "Cr3": "12 Cr (8 at 2.57 to 2.59 and 4 at 3.00 to 3.01 Å) and 2 Ga at 2.97 Å", "Ga": "12 Cr (4 at 2.59, 4 at 2.62 and 4 at 2.97 Å) and 2 Ga at 3.00 Å"}, "lowest_mixture_of_other_formulas": [{"formula": "Cr4Ga", "space_group": "I4/m", "share_of_atoms": 0.833, "formation_energy_eV_per_atom": -0.062, "structure_is_from": "Alexandria"}, {"formula": "Cr", "share_of_atoms": 0.167}], "energy_above_that_mixture_meV_per_atom": 18}, "notes_on_the_results": {"notes": ["The hull is built from a list of measured and predicted phases of these elements, in the same method. Most of those were relaxed by a learned potential and then loosely by DFT, which in a few left the potential's cell as it was. Where a further search of such a phase's structure and magnetic order ended lower and lowers the hull, that result counts.", "The formation energy is relative to antiferromagnetic bcc Cr and α-Ga.", "The relaxed crystal is itself among the listed phases, one from Alexandria.", "It has no gap, as the valence and conduction bands overlap, by at least 0.21 eV."]}, "run_times": {"relaxation_and_ground_state": ["The learned potential PET-OMat, first guess at the structure, which DFT may not use (6 atoms): 18 s on 4 vCPUs (AMD EPYC).", "r²SCAN single point, 9 runs (6 atoms, spin-polarised): from 27 s (120 k-points) to 5.5 min (560 k-points, light settings) on 4 vCPUs (AMD EPYC), summing to 34 min.", "r²SCAN single point, 6 runs (12 atoms, spin-polarised): from 49 s (576 k-points) to 4.4 min (336 k-points, light settings) on 16 vCPUs (AMD EPYC), summing to 15 min.", "r²SCAN relaxation, 2 runs (spin-polarised, 7 steps): 22 s (6 atoms, 486 k-points) and 41 s (12 atoms, 245 k-points) on 16 vCPUs (AMD EPYC).", "r²SCAN single point, 7 runs (6 atoms): from 11 s (560 k-points, light settings) to 27 s (1,080 k-points, spin-polarised) on 4 vCPUs (AMD EPYC), summing to 2.0 min.", "r²SCAN single point, 14 runs (12 atoms, spin-polarised, light settings): from 7 s to 39 s (both of those: 320 k-points) on 16 vCPUs (AMD EPYC), summing to 3.8 min.", "r²SCAN single point with band energies, 3 runs (6 atoms, 1,080 k-points, spin-polarised): from 16 s (bands at 432 k-points) to 24 s (bands at 700 k-points) on 16 vCPUs (AMD EPYC), summing to 59 s.", "r²SCAN single point with band energies, 3 runs (6 atoms, 1,080 k-points, spin-polarised): from 21 s (bands at 10 k-points) to 30 s (bands at 7 k-points) on 4 vCPUs (AMD EPYC), summing to 74 s.", "Together these used 8.0 vCPU-hours."]}}